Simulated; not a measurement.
{"formula": "Sr(NO3)2", "space_group": "Pa-3", "property": "the electronic and static permittivities, Born charges and optical vibrations at Γ", "method": {"name": "the dielectric response, starting from the crystal as relaxed in RPBE", "program": "our DFT code", "run_in": "RPBE", "as_run": ["Our DFT code calculated the response to a field and the vibrations at Γ by perturbation theory in RPBE, for the relaxed crystal."], "by_quantity": ["birefringence: RPBE, of the electrons alone, at long wavelengths; in size", "refractive index: RPBE, of the electrons alone, at long wavelengths"], "in_general": "Perturbation theory gives the electronic permittivity and, except in most magnets, the Born charges. Where it can't take the ground state's functional, another stands in. Harmonic vibrations give the ions' part. Against measurements, r²SCAN's electronic permittivity was typically 5% off (HSE06's 2%), at worst 31% high or 66% low, and the top frequency 3%. Across 120 crystals, r²SCAN's static permittivity was typically 4% off below 20, and 21% above. Our DFT code gives the electrons' response and force constants. A repeat uses VASP. Our own scripts take slopes where runs give only forces or Berry phases, impose symmetry and sum rules, find the modes, and apply Gonze and Lee's formulas."}, "notes": ["Our DFT code calculated the response to a field and the vibrations at Γ by perturbation theory in RPBE, for the relaxed crystal."], "caution": "Some of these results are doubtful; see the notes after them.", "values": {"electronic_permittivity": 2.34, "static_permittivity": null, "refractive_index": 1.531, "birefringence": 0, "lowest_optical_vibration_at_Γ_in_cm⁻¹": -24, "highest_vibration_at_Γ_without_the_longitudinal_shift_in_cm⁻¹": 1380, "highest_vibration_at_Γ_with_the_longitudinal_shift_in_cm⁻¹": 1395}, "structure": {"cell": {"a": 8.173}, "sites": [["Sr", "4a", 0, 0, 0], ["N", "8c", 0.3426, 0.3426, 0.3426], ["O", "24d", 0.0315, 0.7325, 0.7916]], "relaxed_in": "RPBE", "starting_structure": "a measured one from the Crystallography Open Database"}, "notes_on_the_results": {"notes": ["Electronic permittivity ε∞, with the ions held: 2.34. Well below the gap and above the vibrations, the mean gives a refractive index of 1.531.", "Born charges in e, as means over directions: Sr +2.52 (principal values +2.18, +2.69 and +2.69), N +1.80 (principal values +0.17, +2.62 and +2.62), O −1.02 (principal values −1.82, −0.91 and −0.33).", "The static permittivity is too unsure to count as a result. A polar vibration, at 24i cm⁻¹, is too near zero to tell whether the crystal would distort, since for such a vibration a real frequency under 28 cm⁻¹ can't be told from an imaginary one. From the electrons and the real vibrations alone, the static permittivity would be 9.05.", "Optical vibrations at Γ, without the longitudinal shift, run from 24i to 1380 cm⁻¹, and number 105. The lowest one's kinetic energy is 65% O and 30% Sr, and the highest one's 71% N and 29% O. With the field that a long polar wave brings, the highest frequency in any direction is 1395 cm⁻¹."], "on_the_method": {"caveats": ["The static permittivity is too unsure to count as a result. A polar vibration, at 24i cm⁻¹, is too near zero to tell whether the crystal would distort, since for such a vibration a real frequency under 28 cm⁻¹ can't be told from an imaginary one."]}}, "run_times": {"this_calculation": ["Our DFT code, RPBE DFPT Γ-point phonons, permittivity and Born charges with their ground state (36 atoms, 3×3×3 k-mesh): 2.0 min on 16 vCPUs (AMD EPYC)."]}}